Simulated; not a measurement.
{"formula": "ScIrZnGa", "space_group": "F-43m", "property": "optical response and colour of a metal", "method": {"name": "r²SCAN", "program": "dft", "known_error": "In our tests on 21 metals, its reflectance near 633 nm missed the measured one by 4 percentage points in the median, but by 19 to 28 in copper, TiN and AuAl₂, and in an earlier test by 38 in VN."}, "notes": ["The spectrum is that of independent particles, without local fields or spin–orbit coupling. The free electrons' damping isn't calculated, but taken as 0.1 eV. The transitions between bands are smeared by 0.1 eV, and their lifetimes, which would smooth peaks and dips, are left out.", "A reflectance is a flat surface's at normal incidence, and the colour is that of its mirror reflection in daylight. They and ε are means over polarisations. The film is free-standing and has that mean ε, and the sunlight is AM1.5G. The sphere is far smaller than the wavelength, and a value for a range is a mean over photon energy. The dip is the lowest clear local minimum from 390 to 750 nm, and its place is only rough.", "The lowest plasmon is taken as the first energy at which ε₁ rises through zero with an ε₂ under 2, or under 5 if that zero is sharp. The strongest peak of energy loss can lie far higher. Over 8 eV ε₁ often grazes zero, so the plasmon can be many eV wide, and another zero could have counted. Its energy hasn't been tested against measurement."], "structure": {"cell": {"a": 6.222}, "sites": [["Sc", "4a", 0, 0, 0], ["Ir", "4b", 0.5, 0.5, 0.5], ["Zn", "4c", 0.25, 0.25, 0.25], ["Ga", "4d", 0.75, 0.75, 0.75]], "relaxed_in": "r²SCAN", "starting_structure": "a calculated one from the Alexandria database"}, "values": {"unscreened_plasma_energy_of_free_electrons_eV": 5.19, "lowest_plasmon_eV": 18.11, "interband_onset_eV": null, "reflectance_percent": {"450 nm": 47, "550 nm": 44, "633 nm": 44, "650 nm": 44}, "permittivity_at_633_nm": {"ε1": 6.1, "ε2": 15}, "dip_in_reflectance": {"wavelength_nm": 400, "reflectance_percent": 39}, "interband_ε2": {"0.5 eV": 32, "0.75 eV": 19, "1 eV": 12, "1.25 eV": 6.7, "1.5 eV": 9.0, "2 eV": 14, "3 eV": 10, "5 eV": 16}, "colour_CIELAB": {"L*": 73, "a*": -1, "b*": -2, "C*": 3}, "sunlight_absorbed_by_an_opaque_piece_percent": 49, "daylight_through_a_10_nm_film_percent": 29, "absorption_of_a_small_sphere_in_water_um2_per_um3": {"400 to 700 nm": 15, "700 to 1350 nm": 9.3}, "mean_interband_ε2_from_800_to_2500_nm": 14}, "ground_state": {"method": "r²SCAN", "program": "dft", "energy_above_hull_meV_per_atom": 92, "magnetic_order": "none"}, "notes_on_the_results": {"notes": ["The mean ε₁ first rises through zero at 1.35 eV, but with an ε₂ of 7.5 that is too damped to count as a plasmon. The lowest zero that is sharp, or has little loss, is the plasmon at 18.11 eV.", "Up to 8 eV, the mean ε₂ of the transitions between bands has local peaks of 33 at 0.5 eV, 17 at 2.5 eV and 17 at 4.9 eV. It is already over 1 at 0.3 eV, the lowest energy that is looked at, so no onset is given. A clear window, in which it stays under 1 just above the plasmon, is looked for only where the plasmon lies under 5 eV.", "Between 0.5 and 5 eV, a small sphere of it in water absorbs with its most prominent peak at 3.48 eV, where its cross-section for each volume is 50 μm² per μm³ and ε is −0.59 + 6.0i. The sphere's plasmon needs ε₁ near −3.5 and a small ε₂."]}, "run_times": {"this_property": ["r²SCAN single point with independent-particle optics (4 atoms, 1,024 k-points, 57 bands, k·p interpolation between the k-points): 25 s on 4 vCPUs (AMD EPYC)."]}}